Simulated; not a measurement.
{"formula": "NbMn2Pt9", "space_group": "P4/mmm", "property": "plasma frequency and Fermi velocity", "method": {"name": "r²SCAN", "program": "The DFT code and BoltzTraP2 26.3.1", "known_error": "In our tests on 28 metals, its plasma frequencies missed the measured ones by 13% in the median and were mostly too high, most of all in the magnets Fe and FeSn, at 1.7 and 2.6 times the measured."}, "notes": ["BoltzTraP2 interpolated the bands from 1800 irreducible k-points. The sums over the Fermi surface are at 300 K, without spin–orbit coupling. The plasma frequency is Drude's, unscreened. All electrons are taken to have one mean free path λ, which isn't calculated. Correlations that make electrons heavier are left out.", "These are the figures of the magnetic order that is given, and can change much with that order.", "The remaining notes are on the crystal's structure and ground state.", "r²SCAN can give a metal moments that are too large, or that the real one lacks, and can choose the wrong order."], "caution": "The crystal's structure or ground state is in some doubt; see the notes after the results.", "structure": {"cell": {"a": 3.936, "c": 11.796}, "sites": [["Nb", "1a", 0, 0, 0], ["Mn", "2g", 0, 0, 0.3384], ["Pt", "1c", 0.5, 0.5, 0], ["Pt", "2e", 0, 0.5, 0.5], ["Pt", "2h", 0.5, 0.5, 0.333], ["Pt", "4i", 0, 0.5, 0.1654]], "relaxed_in": "r²SCAN", "starting_structure": "a calculated one from the Alexandria database"}, "values": {"plasma_frequency_eV": 3.98, "rms_fermi_velocity_1e5_m_per_s": 3.61, "resistivity_times_mean_free_path_1e-16_ohm_m2": 12.8, "lowest_plasma_frequency_eV": 3.36, "highest_plasma_frequency_eV": 4.26, "resistivity_times_mean_free_path_along_best_axis_1e-16_ohm_m2": 11.4, "resistivity_times_mean_free_path_along_worst_axis_1e-16_ohm_m2": 16.6, "spin_polarisation_of_current_percent": 5}, "ground_state": {"method": "r²SCAN", "program": "dft", "energy_above_hull_meV_per_atom": 7, "magnetic_order": "ferromagnetic", "kind_of_order_is_decided_in_this_method": false}, "notes_on_the_results": {"notes": ["The plasma frequency is 4.26 eV in the ab plane and 3.36 along c, with a root mean square of 3.98.", "The resistivity times λ is 11.4 × 10⁻¹⁶ Ω m² in the ab plane and 16.6 along c, with a harmonic mean of 12.8.", "The mean plasma frequency is 2.89 eV for the majority spin and 2.74 eV for the minority spin, which add in squares. In these sums the two spins have 0.43 and 0.28 states per eV and atom, with root-mean-square velocities of 3.36 and 3.97 × 10⁵ m/s. With one relaxation time, the current's spin polarisation is 5%, in favour of the majority spin.", "The remaining notes are on the crystal's structure and ground state.", "The magnetic order is undecided, since the lowest states are too close to rank with confidence."]}, "run_times": {"this_property": ["r²SCAN single point with band energies, 15 runs (12 atoms, 648 k-points, spin-polarised): from 21 s (bands at 300 k-points) to 50 s (bands at 320 k-points) on 16 vCPUs (AMD EPYC), summing to 8.6 min.", "BoltzTraP2, band interpolation and Boltzmann transport, 5 runs (12 atoms): from 7 s (20 bands, 56 irreducible k-points) to 31 s (20 bands, 1,800 irreducible k-points) on 4 vCPUs (Intel Xeon), summing to 65 s.", "Together these used 2.4 vCPU-hours."]}}